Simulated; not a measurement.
{"formula": "Sr3Ga4Si2", "space_group": "C2/m", "property": "Bader charges", "method": {"name": "r²SCAN, with Bader's analysis of the density", "program": "our DFT code", "known_error": "In our tests on over 100 crystals, our DFT code's and VASP's mean charges of an element differed by 0.01 e in the median, and by about 0.3 e at most, in perchlorates, where our DFT code's match a calculation with all the electrons."}, "notes": ["Sites are numbered by element in the order of the structure's list, and are given only where an element's atoms differ by 0.05 e or more.", "A Bader charge is not an oxidation state: in a salt it's usually smaller, and in an alloy it also counts how the atoms share the space.", "Our own script averages the atoms' charges, and gives any maximum of the density on a bond between two like atoms of a non-metal or metalloid to those atoms.", "Electrons between the atoms, as in an electride, count as an atom's unless the density has a maximum there."], "values": {"mean_charges_e": {"Sr": 1.36, "Ga": -0.55, "Si": -0.94}, "charges_of_unlike_sites_e": {"Ga1": -0.51, "Ga2": -0.59}, "mean_basin_volumes_Å3": {"Sr": 20.3, "Ga": 25.4, "Si": 28.9}}, "structure": {"cell": {"a": 11.991, "b": 4.231, "c": 8.715, "beta": 94.62}, "sites": [["Sr", "2a", 0, 0, 0], ["Sr", "4i", 0.3318, 0, 0.3342], ["Ga", "4i", 0.0513, 0, 0.3842], ["Ga", "4i", 0.2718, 0, 0.9409], ["Si", "4i", 0.3859, 0, 0.7217]], "relaxed_in": "r²SCAN", "starting_structure": "a calculated one from the Alexandria database"}, "ground_state": {"method": "r²SCAN", "program": "our DFT code", "energy_above_hull_meV_per_atom": 0, "magnetic_order": "none"}, "run_times": {"this_property": ["Our DFT code, r²SCAN single point with Bader charges (9 atoms, 432 k-points): 11 s on 16 vCPUs (AMD EPYC)."]}}